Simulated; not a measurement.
{"formula": "C15H11CrNO3", "space_group": "P-1", "property": "electric field gradients and quadrupole couplings", "method": {"name": "r²SCAN+rVV10", "program": "dft", "known_error": "In our tests on 74 crystals, 83 quadrupole couplings of various elements lay typically 10% from the measured ones, and within 25% four times in five, though small ones can be far off."}, "notes": ["The gradients are for atoms at rest. Vzz is the tensor's principal value of largest size. A coupling is the size of eQVzz/h, for the isotope's tabulated quadrupole moment Q (Stone, IAEA, INDC(NDS)-0833, 2021). A site's number counts its element's sites in the structure's order.", "Our tests had no ²H, and no ¹⁴N in a molecule. Where water or a CH₃, NH₃ or NH₄ group turns, a measured coupling is an average, and can be far smaller.", "The remaining notes are on the crystal's structure and ground state.", "In a crystal of molecules, the gap in r²SCAN+rVV10 was typically 35 to 45% narrower than by G₀W₀ in our tests."], "structure": {"cell": {"a": 7.888, "b": 8.094, "c": 11.495, "alpha": 101.82, "beta": 96.19, "gamma": 117.25}, "sites": [["N", "2i", 0.205, 0.4236, 0.4554], ["H", "2i", 0.0451, 0.4134, 0.9443], ["H", "2i", 0.075, 0.4693, 0.3091], ["H", "2i", 0.085, -0.0194, 0.5865], ["H", "2i", 0.1656, 0.157, 0.3003], ["H", "2i", 0.1961, 0.9394, 0.1222], ["H", "2i", 0.2063, 0.8204, 0.4073], ["H", "2i", 0.2984, 0.5531, 0.8305], ["H", "2i", 0.3559, 0.2541, 0.5547], ["H", "2i", 0.4187, 0.9684, 0.6209], ["H", "2i", 0.492, 0.7567, 0.7219], ["H", "2i", 0.504, 0.4495, 0.6879], ["Cr", "2i", 0.2166, 0.1632, 0.859], ["C", "2i", 0.0492, 0.3202, 0.8639], ["C", "2i", 0.0705, 1.0013, 0.2726], ["C", "2i", 0.0871, 0.88, 0.1734], ["C", "2i", 0.0741, 0.0778, 0.6616], ["C", "2i", 0.1672, 0.5381, 0.4012], ["C", "2i", 0.1877, 0.9324, 0.8723], ["C", "2i", 0.1942, 0.3996, 0.7997], ["C", "2i", 0.2071, 0.2788, 0.6969], ["C", "2i", 0.2406, 0.7346, 0.4562], ["C", "2i", 0.2746, 0.2464, 0.024], ["C", "2i", 0.3202, 0.5025, 0.5681], ["C", "2i", 0.3582, 0.8157, 0.5739], ["C", "2i", 0.359, 0.368, 0.6263], ["C", "2i", 0.399, 0.6982, 0.6308], ["C", "2i", 0.4753, 0.2464, 0.8649], ["O", "2i", 0.1704, 0.7867, 0.8842], ["O", "2i", 0.3104, 0.2975, 0.1302], ["O", "2i", 0.3602, 0.7023, 0.1315]], "relaxed_in": "r²SCAN+rVV10", "starting_structure": "a measured one from the Crystallography Open Database"}, "values": {"sites": {"N": {"Vzz_1e21_V_per_m2": -9.67, "asymmetry": 0.29, "Vzz_axis": "at 59° to its shortest bond (to C)", "isotope": "14N", "quadrupole_coupling_size_MHz": 4.78, "highest_NQR_line_MHz": 3.93}, "H1": {"Vzz_1e21_V_per_m2": 2.92, "asymmetry": 0.04, "isotope": "2H", "quadrupole_coupling_size_MHz": 0.202, "highest_NQR_line_MHz": 0.153}, "H2": {"Vzz_1e21_V_per_m2": 2.76, "asymmetry": 0.08, "isotope": "2H", "quadrupole_coupling_size_MHz": 0.191, "highest_NQR_line_MHz": 0.147}, "H3": {"Vzz_1e21_V_per_m2": 2.87, "asymmetry": 0.05, "isotope": "2H", "quadrupole_coupling_size_MHz": 0.198, "highest_NQR_line_MHz": 0.151}, "H4": {"Vzz_1e21_V_per_m2": 2.77, "asymmetry": 0.02, "isotope": "2H", "quadrupole_coupling_size_MHz": 0.191, "highest_NQR_line_MHz": 0.145}, "H5": {"Vzz_1e21_V_per_m2": 2.93, "asymmetry": 0.06, "isotope": "2H", "quadrupole_coupling_size_MHz": 0.203, "highest_NQR_line_MHz": 0.155}, "H6": {"Vzz_1e21_V_per_m2": 2.89, "asymmetry": 0.06, "isotope": "2H", "quadrupole_coupling_size_MHz": 0.2, "highest_NQR_line_MHz": 0.153}, "H7": {"Vzz_1e21_V_per_m2": 2.9, "asymmetry": 0.07, "isotope": "2H", "quadrupole_coupling_size_MHz": 0.2, "highest_NQR_line_MHz": 0.154}, "H8": {"Vzz_1e21_V_per_m2": 2.75, "asymmetry": 0.04, "isotope": "2H", "quadrupole_coupling_size_MHz": 0.19, "highest_NQR_line_MHz": 0.144}, "H9": {"Vzz_1e21_V_per_m2": 2.84, "asymmetry": 0.05, "isotope": "2H", "quadrupole_coupling_size_MHz": 0.197, "highest_NQR_line_MHz": 0.15}, "H10": {"Vzz_1e21_V_per_m2": 2.87, "asymmetry": 0.06, "isotope": "2H", "quadrupole_coupling_size_MHz": 0.198, "highest_NQR_line_MHz": 0.152}, "H11": {"Vzz_1e21_V_per_m2": 2.71, "asymmetry": 0.02, "isotope": "2H", "quadrupole_coupling_size_MHz": 0.187, "highest_NQR_line_MHz": 0.141}, "Cr": {"Vzz_1e21_V_per_m2": 3.45, "asymmetry": 0.09, "isotope": "53Cr", "quadrupole_coupling_size_MHz": 12.5, "highest_NQR_line_MHz": 6.26}, "C1": {"Vzz_1e21_V_per_m2": 3.47, "asymmetry": 0.11}, "C2": {"Vzz_1e21_V_per_m2": 3.57, "asymmetry": 0.29}, "C3": {"Vzz_1e21_V_per_m2": 2.83, "asymmetry": 0.13}, "C4": {"Vzz_1e21_V_per_m2": 2.52, "asymmetry": 0.11}, "C5": {"Vzz_1e21_V_per_m2": 3.16, "asymmetry": 0.58}, "C6": {"Vzz_1e21_V_per_m2": -6.26, "asymmetry": 0.06}, "C7": {"Vzz_1e21_V_per_m2": 2.61, "asymmetry": 0.18}, "C8": {"Vzz_1e21_V_per_m2": 3.36, "asymmetry": 0.13}, "C9": {"Vzz_1e21_V_per_m2": 2.87, "asymmetry": 0.15}, "C10": {"Vzz_1e21_V_per_m2": -6.2, "asymmetry": 0.08}, "C11": {"Vzz_1e21_V_per_m2": 2.76, "asymmetry": 0.42}, "C12": {"Vzz_1e21_V_per_m2": 3.67, "asymmetry": 0.13}, "C13": {"Vzz_1e21_V_per_m2": -1.24, "asymmetry": 0.62}, "C14": {"Vzz_1e21_V_per_m2": 2.76, "asymmetry": 0.13}, "C15": {"Vzz_1e21_V_per_m2": -6.29, "asymmetry": 0.05}, "O1": {"Vzz_1e21_V_per_m2": -0.75, "asymmetry": 0.29, "isotope": "17O", "quadrupole_coupling_size_MHz": 0.462, "highest_NQR_line_MHz": 0.136}, "O2": {"Vzz_1e21_V_per_m2": -1.18, "asymmetry": 0.45, "isotope": "17O", "quadrupole_coupling_size_MHz": 0.728, "highest_NQR_line_MHz": 0.211}, "O3": {"Vzz_1e21_V_per_m2": -0.66, "asymmetry": 0.54, "isotope": "17O", "quadrupole_coupling_size_MHz": 0.409, "highest_NQR_line_MHz": 0.117}}}, "ground_state": {"method": "r²SCAN+rVV10", "program": "dft", "energy_above_hull_meV_per_atom": 288, "magnetic_order": "none"}, "notes_on_the_results": {"notes": ["By Löwdin's projections, N's p orbital along the axis of Vzz holds 1.62 electrons, and the two across it 1.15 each on average. These counts move charge from anions to cations, so they compare only between sites with like neighbours, and to about 0.03 electron. In our tests such counts followed large changes of a gradient, but not always those of about 10%."]}, "run_times": {"this_property": ["r²SCAN+rVV10 single point with electric field gradients (62 atoms, 75 k-points): 69 s on 16 vCPUs (Intel Xeon).", "r²SCAN+rVV10 single point (62 atoms, 75 k-points): 73 s on 16 vCPUs (Intel Xeon).", "Together these used 38 vCPU-minutes."]}}